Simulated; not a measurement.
{"formula": "BaSi2O2N2", "space_group": "Cmc2_1", "property": "spin–orbit splittings at the band edges", "method": {"name": "r²SCAN with spin–orbit coupling", "program": "dft", "known_error": "In our tests on 11 semiconductors with no atom heavier than tellurium, r²SCAN's split-off energies were typically 5% under the measured ones (in Carrier and Wei, arXiv:cond-mat/0403409), while its gaps are usually too narrow, and its spin splittings have had only one test against measurement (Sakano et al., arXiv:1205.3005)."}, "notes": ["The bands, and so the gap, were made self-consistent with spin–orbit coupling, with no atom moved.", "Coordinates of k are in the reciprocal axes of the conventional cell.", "The remaining notes are on the crystal's structure and ground state.", "The gap in r²SCAN is typically 20 to 30% too narrow, by our tests."], "structure": {"cell": {"a": 14.407, "b": 5.333, "c": 4.834}, "sites": [["Ba", "4a", 0, 0.2442, 0], ["Si", "8b", 0.1999, 0.3386, 0.4469], ["O", "8b", 0.0932, 0.2618, 0.5014], ["N", "8b", 0.2207, 0.3676, 0.0927]], "relaxed_in": "r²SCAN", "starting_structure": "a calculated one from the Alexandria database"}, "values": {"r²SCAN_gap_without_the_coupling_eV": 3.53, "r²SCAN_gap_with_the_coupling_eV": 3.53, "valence_top_at": "zone-boundary point k = (1, 0, 0)", "conduction_bottom_at": "Γ", "valence_spin_splitting_meV": 0, "valence_spin_splitting_coefficient_α_eV_Å": "under 0.05", "conduction_spin_splitting_meV": 0, "conduction_spin_splitting_coefficient_α_eV_Å": "under 0.05"}, "measured": ["Measured on BaSi2O2N2 (phase not stated): band gap 6.6 eV."], "ground_state": {"method": "r²SCAN", "program": "dft", "energy_above_hull_meV_per_atom": 0, "magnetic_order": "none"}, "notes_on_the_results": {"notes": ["Without the coupling, neither edge is a threefold level that lies clear of the other bands, so no split-off energy is given.", "Spins at the valence edge: the band's two branches lie within 1 meV of each other. Near the zone-boundary point k = (1, 0, 0) they have no splitting that is linear in k, or one with a coefficient under 0.05 eV Å. The fit gives about 0.021, which is too small to be resolved here.", "Spins at the conduction edge: the band's two branches lie within 1 meV of each other. Near Γ they have no splitting that is linear in k, or one with a coefficient under 0.05 eV Å."]}, "run_times": {"this_property": ["r²SCAN+SOC single point with band energies (14 atoms, 75 k-points, with a search for the band edges over many further k-points): 37 s on 16 vCPUs (AMD EPYC)."]}}